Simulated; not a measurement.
{"material": "amorphous In₃₉Ga₃₀Zn₁₉Sn₁₂ oxide", "family": "amorphous oxide semiconductors", "design": {"base": "In", "second": "Ga", "second_percent": 30, "third": "Sn", "third_percent": 12, "fourth": "Zn", "fourth_percent": 19}, "nominal_atomic_percent": {"Ga": 12.17, "In": 15.82, "O": 59.43, "Sn": 4.87, "Zn": 7.71}, "method": "One cell of this glass, which learned potentials quenched from the melt and DFT then relaxed. One cell's values scatter about the glass's. Springs kept the hot anions from pairing. So fast a quench leaves more disorder than a real glass has, and the composition may really crystallise or unmix. VASP then calculated the cells in r²SCAN+rVV10 at one k-point, without spin. A cell counts as relaxed if no force is over 0.15 eV/Å. A learned potential proposes how the ions follow a strain or a field, and directions in which it slides are pinned. That can leave one cell's modulus a fifth too high. The moduli are Voigt's averages, an upper bound. Neighbours are counted within 1.32 times the cation's usual distance to its three nearest anions, and their means are over the cations. The mean bond length averages each kind of bond's median. The formation energy is from the elements' crystals and molecules, whose runs had their own cutoff and k-meshes, with no correction. The electrons' responses are plain r²SCAN's. ε∞ is from our DFT code, by perturbation theory on a 3×3×3 mesh, with the cells as VASP had relaxed them. The ions' part of κ is VASP's, with Born charges from a finite field at one k-point. The spectrum is VASP's, of independent electrons on a 3×3×3 mesh, with the empty bands raised by HSE06's shift. Tauc's line is fitted where α is 30,000 to 200,000 per cm, and no gap is given where it ends well below the cells' lowest transitions. The index is at 633 nm, from our DFT code's ε∞, with that spectrum's dispersion.", "check_against_measurements": {"summary": "Against measurements on dense films and bulk glasses of oxides and oxynitrides, this method's mean error, and its root-mean-square error in a change, were: density 1% low and 5% (45 cases); Young's modulus 18% low and 21% (29 cases); index 1% high and 3% (34 cases); dielectric constant κ 3% low and 37% (76 cases); Tauc gap 13% low and 23% (31 cases, and 1 with no value). Over amorphous materials of all sorts, they were 1% high and 2% for 50 bond lengths, and 1% high and 13% for 53 coordination numbers. No formation energy or thermal conductivity was compared. Those cases had ε∞ from VASP's finite field at one k-point, so the index and κ with our DFT code's ε∞ haven't been compared with measurements.", "properties": {"density": {"bar": "met", "least_change_taken_as_resolved": "12%"}, "Young's modulus": {"bar": "missed, with an error in a change of 21% (23% among films), against a bar of 11% and 64% for predicting no change", "least_change_taken_as_resolved": "26%"}, "refractive index": {"bar": "missed, with an error in a change of 4.1% among films, against a bar of 3.5% and 19% for predicting no change", "least_change_taken_as_resolved": "7%"}, "dielectric constant κ": {"bar": "missed, with an error in a change of 37% (45% among films), against a bar of 15% and 90% for predicting no change", "least_change_taken_as_resolved": "57%"}, "mean bond length": {"bar": "missed, with an error in a change of 2.7% among films, against a bar of 2% and 22% for predicting no change", "least_change_taken_as_resolved": "4%"}, "mean coordination number": {"bar": "missed, with an error in a change of 13% (15% among films), against a bar of 10% and 69% for predicting no change", "least_change_taken_as_resolved": "17%"}}}, "atoms_in_the_cell": {"Ga": 12, "In": 16, "O": 60, "Sn": 5, "Zn": 8}, "density_g_per_cm3": 6.399, "youngs_modulus_gpa": 114.968, "mean_coordination": 5.317, "mean_bond_length_angstrom": 2.062, "formation_energy_ev_per_atom": -1.828, "static_dielectric_constant": 16.33, "refractive_index": 2.128, "bulk_modulus_gpa": 107.862, "shear_modulus_gpa": 43.471, "electronic_dielectric_constant": 4.283, "hse06_gap_between_levels_at_gamma_ev": 2.067, "failures": [], "structure_from_the_learned_potential": {"cubic_cell_side_angstrom": 10.755, "positions_angstrom": {"Ga": [[7.304, 0.766, 4.022], [2.655, 2.069, 6.132], [2.389, 8.005, 9.085], [4.778, 5.928, 10.158], [4.445, 10.572, 9.494], [9.912, 8.522, 9.823], [0.7, 4.552, 4.763], [6.359, 10.449, 6.65], [10.419, 1.719, 3.267], [5.398, 2.895, 5.355], [8.521, 3.607, 2.996], [9.784, 0.005, 6.014]], "In": [[0.999, 0.218, 8.879], [0.014, 2.827, 7.803], [6.028, 2.567, 0.83], [9.628, 6.796, 3.8], [4.15, 0.546, 3.599], [10.605, 3.81, 0.378], [1.074, 9.659, 4.047], [4.172, 8.293, 1.331], [3.297, 6.85, 4.484], [2.891, 4.908, 7.403], [8.228, 6.253, 0.855], [5.428, 2.66, 8.402], [10.601, 5.89, 8.587], [7.832, 4.655, 5.97], [2.68, 3.077, 10.112], [1.171, 6.71, 1.393]], "O": [[2.913, 0.361, 5.442], [9.683, 7.727, 8.184], [0.125, 0.201, 2.19], [5.686, 6.448, 0.962], [2.074, 1.771, 7.965], [5.589, 8.94, 5.657], [4.081, 3.166, 6.812], [1.393, 3.637, 6.276], [7.14, 6.429, 6.678], [0.176, 0.756, 4.762], [3.056, 1.706, 1.967], [2.695, 10.12, 10.279], [7.24, 0.937, 0.149], [5.956, 6.834, 9.095], [5.979, 1.307, 2.59], [7.008, 9.026, 7.845], [4.602, 4.012, 1.871], [10.133, 0.845, 7.598], [8.413, 8.286, 0.184], [7.596, 6.774, 2.763], [3.729, 2.616, 4.381], [5.304, 9.359, 2.783], [9.248, 4.657, 4.355], [7.83, 9.964, 2.932], [6.716, 3.084, 6.764], [9.629, 2.687, 1.79], [9.257, 5.302, 10.125], [8.61, 2.036, 3.984], [0.304, 6.281, 5.271], [10.748, 8.259, 2.681], [10.25, 10.261, 10.256], [1.723, 6.601, 7.863], [7.371, 4.27, 1.711], [1.05, 4.198, 9.127], [6.482, 3.727, 9.84], [4.402, 1.753, 10.143], [3.952, 4.53, 9.236], [9.558, 2.641, 9.616], [2.357, 8.462, 5.246], [5.328, 0.541, 7.98], [2.437, 5.042, 4.069], [2.69, 9.921, 2.562], [4.122, 6.288, 6.43], [5.273, 6.791, 3.883], [9.364, 4.434, 7.471], [1.865, 4.315, 1.03], [6.412, 4.115, 4.304], [5.74, 0.971, 5.138], [10.151, 5.701, 1.867], [3.336, 7.149, 10.431], [2.873, 7.117, 2.398], [5.392, 9.516, 10.738], [1.17, 1.695, 10.597], [0.684, 7.522, 10.262], [10.472, 9.107, 5.663], [7.962, 10.744, 5.713], [0.884, 3.125, 3.544], [4.07, 8.816, 8.155], [8.307, 7.977, 4.892], [1.502, 9.216, 7.954]], "Sn": [[6.647, 8.335, 3.912], [5.526, 7.504, 7.232], [1.862, 0.339, 1.144], [2.787, 3.548, 2.763], [5.906, 5.327, 2.703]], "Zn": [[3.107, 9.643, 6.651], [9.461, 9.534, 1.951], [8.192, 3.957, 9.099], [6.509, 10.448, 1.428], [8.422, 7.993, 6.783], [8.999, 1.005, 10.358], [0.845, 7.809, 6.491], [6.792, 8.524, 9.746]]}}, "structure_relaxed_by_dft": {"cubic_cell_side_angstrom": 10.723, "positions_angstrom": {"Ga": [[7.291, 0.766, 4.005], [2.625, 2.054, 6.092], [2.398, 7.974, 9.057], [4.793, 5.885, 10.134], [4.435, 10.541, 9.469], [9.899, 8.504, 9.812], [0.659, 4.534, 4.746], [6.338, 10.428, 6.638], [10.384, 1.7, 3.264], [5.378, 2.878, 5.343], [8.524, 3.6, 2.966], [9.762, 0.006, 6.005]], "In": [[1.002, 0.212, 8.85], [10.722, 2.815, 7.783], [6.011, 2.565, 0.823], [9.602, 6.792, 3.792], [4.145, 0.532, 3.574], [10.546, 3.815, 0.375], [1.076, 9.627, 4.02], [4.129, 8.297, 1.337], [3.282, 6.821, 4.477], [2.869, 4.886, 7.367], [8.158, 6.236, 0.839], [5.395, 2.668, 8.385], [10.562, 5.88, 8.55], [7.811, 4.636, 5.945], [2.663, 3.072, 10.087], [1.182, 6.634, 1.386]], "O": [[2.909, 0.348, 5.402], [9.666, 7.731, 8.165], [0.131, 0.166, 2.219], [5.714, 6.425, 0.963], [2.071, 1.762, 7.943], [5.564, 8.912, 5.652], [4.06, 3.157, 6.784], [1.364, 3.603, 6.247], [7.125, 6.406, 6.659], [0.211, 0.783, 4.787], [3.025, 1.693, 1.961], [2.682, 10.08, 10.242], [7.194, 0.938, 0.108], [5.962, 6.821, 9.081], [5.973, 1.318, 2.578], [6.998, 9.009, 7.834], [4.574, 4.012, 1.859], [10.086, 0.827, 7.609], [8.403, 8.292, 0.226], [7.586, 6.75, 2.773], [3.714, 2.602, 4.353], [5.28, 9.343, 2.796], [9.249, 4.645, 4.339], [7.821, 9.934, 2.91], [6.707, 3.066, 6.766], [9.584, 2.626, 1.747], [9.197, 5.316, 10.069], [8.594, 2.046, 3.995], [0.304, 6.278, 5.267], [0.014, 8.205, 2.65], [10.244, 10.24, 10.276], [1.72, 6.575, 7.837], [7.345, 4.247, 1.703], [1.043, 4.191, 9.1], [6.432, 3.764, 9.821], [4.379, 1.748, 10.128], [3.933, 4.51, 9.197], [9.504, 2.661, 9.58], [2.359, 8.443, 5.22], [5.304, 0.553, 7.958], [2.419, 5.014, 4.08], [2.694, 9.86, 2.508], [4.112, 6.27, 6.421], [5.259, 6.768, 3.883], [9.347, 4.433, 7.424], [1.853, 4.319, 1.026], [6.394, 4.104, 4.301], [5.719, 0.965, 5.125], [10.103, 5.642, 1.843], [3.349, 7.114, 10.408], [2.879, 7.064, 2.394], [5.375, 9.485, 0.001], [1.146, 1.698, 10.563], [0.698, 7.491, 10.238], [10.441, 9.078, 5.62], [7.944, 10.717, 5.699], [0.862, 3.124, 3.494], [4.064, 8.79, 8.142], [8.285, 7.971, 4.887], [1.504, 9.19, 7.917]], "Sn": [[6.627, 8.31, 3.906], [5.519, 7.477, 7.221], [1.836, 0.332, 1.13], [2.769, 3.541, 2.754], [5.886, 5.307, 2.704]], "Zn": [[3.124, 9.609, 6.616], [9.432, 9.465, 1.887], [8.138, 3.968, 9.043], [6.505, 10.418, 1.42], [8.407, 7.986, 6.77], [8.981, 1.026, 10.359], [0.849, 7.801, 6.477], [6.787, 8.52, 9.732]]}}, "run_times": ["r²SCAN response to a field in our DFT code, 4 runs (99 to 101 atoms): 28 to 30 s each on one H100."]}